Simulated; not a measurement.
{"formula": "C9H5BrO2", "space_group": "P2_1", "property": "spin–orbit splittings at the band edges", "method": {"name": "r²SCAN with spin–orbit coupling", "program": "dft", "known_error": "In our tests on 11 semiconductors with no atom heavier than tellurium, r²SCAN's split-off energies were typically 5% under the measured ones (in Carrier and Wei, arXiv:cond-mat/0403409), while its gaps are usually too narrow, and its spin splittings have had only one test against measurement (Sakano et al., arXiv:1205.3005)."}, "notes": ["The bands, and so the gap, were made self-consistent with spin–orbit coupling, with no atom moved.", "Coordinates of k are in the reciprocal axes of the conventional cell.", "The remaining notes are on the crystal's structure and ground state.", "In a crystal of molecules, the gap in r²SCAN+rVV10 was typically 35 to 45% narrower than by G₀W₀ in our tests."], "structure": {"cell": {"a": 3.82, "b": 5.594, "c": 17.143, "beta": 95.42}, "sites": [["C", "2a", 0.0574, 0, 0.1883], ["C", "2a", 0.1439, 0.1538, 0.1303], ["C", "2a", 0.1529, 0.058, 0.2663], ["C", "2a", 0.1529, 0.9431, 0.3966], ["C", "2a", 0.325, 0.3646, 0.151], ["C", "2a", 0.3346, 0.138, 0.4233], ["C", "2a", 0.3358, 0.2682, 0.2874], ["C", "2a", 0.4216, 0.424, 0.228], ["C", "2a", 0.442, 0.3189, 0.3706], ["H", "2a", 0.0832, 0.3356, 0.8264], ["H", "2a", 0.0626, 0.8018, 0.4328], ["H", "2a", 0.0717, 0.1107, 0.0693], ["H", "2a", 0.3986, 0.1546, 0.486], ["H", "2a", 0.4334, 0.0849, 0.7546], ["O", "2a", 0.0585, 0.8986, 0.3204], ["O", "2a", 0.3875, 0.9992, 0.6084], ["Br", "2a", 0.4459, 0.568, 0.0686]], "relaxed_in": "r²SCAN+rVV10", "starting_structure": "a measured one from the Crystallography Open Database"}, "values": {"r²SCAN_gap_without_the_coupling_eV": 3.11, "r²SCAN_gap_with_the_coupling_eV": 3.11, "valence_top_at": "Γ", "conduction_bottom_at": "zone-boundary point k = (0.5, 0.5, 0)", "valence_spin_splitting_meV": 0, "valence_spin_splitting_coefficient_α_eV_Å": "under 0.05", "conduction_spin_splitting_meV": 0}, "ground_state": {"method": "r²SCAN+rVV10", "program": "dft", "energy_above_hull_meV_per_atom": 294, "magnetic_order": "none"}, "notes_on_the_results": {"notes": ["Without the coupling, neither edge is a threefold level that lies clear of the other bands, so no split-off energy is given.", "Spins at the valence edge: the band's two branches lie within 1 meV of each other. Near Γ they have no splitting that is linear in k, or one with a coefficient under 0.05 eV Å.", "Spins at the conduction edge: the band's two branches lie within 1 meV of each other. At the zone-boundary point k = (0.5, 0.5, 0) the level is fourfold, or nearly, so no one linear coefficient describes it.", "The remaining notes are on the crystal's structure and ground state.", "Its volume ends 5% smaller than in the measured structure from which it began. The calculation leaves out thermal and zero-point expansion."]}, "run_times": {"this_property": ["r²SCAN single point (34 atoms, 24 k-points): 12 s on 4 vCPUs (AMD EPYC).", "r²SCAN single point (34 atoms, 120 k-points): 14 s on 16 vCPUs (AMD EPYC).", "r²SCAN single point with band energies, 3 runs (34 atoms, 24 k-points): from 10 s (bands at 61 k-points) to 10 s (bands at 34 k-points) on 16 vCPUs (AMD EPYC), summing to 30 s.", "r²SCAN+SOC single point with band energies (34 atoms, 24 k-points, with a search for the band edges over many further k-points): 62 s on 16 vCPUs (AMD EPYC).", "Together these used 29 vCPU-minutes."]}}